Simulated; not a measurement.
{"formula": "Mg3Al2Si3O12", "space_group": "Ia-3d", "property": "point defect", "of": {"defect": "B on Si's site"}, "method": {"name": "r²SCAN supercell at one k-point, searched from several starting structures in PBEsol, corrected for its size, and set against HSE06's band edges", "program": "VASP 6.6.1, with our DFT code for the band edges and the permittivity, and pydefect 0.10.1 for the correction", "known_error": "Twenty-four acceptors' levels were 0.26 eV from measured ones on average, and mostly too deep; formation energies were 0.5 eV off for Schottky and Frenkel pairs, nearly all in halides, and a like calculation of neutral oxygen vacancies was 0.8 eV off."}, "notes": ["Each charge's spin was chosen at a k-point that splits degenerate levels, and in PBEsol unless another came close there, so a higher one may be the true one. Only the nearest neighbours are listed, so longer bonds may be left out. HSE06 often makes so wide a gap too narrow, by a few tenths of an eV or, in the widest, by over 2 eV, so levels may lie further from one edge or both than is given, and one just inside the true gap may be missed. The edges' error also passes into the formation energies of charged states, and of those with a shallow or localised carrier.", "The remaining notes are on the crystal's structure and ground state.", "The gap in r²SCAN is typically 20 to 30% too narrow, by our tests."], "caution": "Some of these results are doubtful; see the notes after them.", "values": {"host_band_gap_eV": 7.05, "stable_charges": [0, -1], "further_charges_may_be_stable": true, "transition_levels": [{"charges": "0/-1", "above_valence_band_eV": 1.74, "below_conduction_band_eV": 5.31}], "formation_energy_with_fermi_level_at_valence_band_top_eV": {"0": 2.48, "-1": 4.22}, "formation_energy_with_fermi_level_in_mid_gap_eV": 0.7, "growth_for_these_energies": {"favours_the_defect": "most", "chemical_potentials_from_elements_at_0_K_eV": {"B": -5.24, "Si": -6.91}, "in_equilibrium_with": ["the phases into which the crystal would decompose, in its place", "O₂ gas at 1000 K and 1 bar", "solid MgAl₂O₄ from the Materials Project", "solid Al₂SiO₅ from the Materials Project", "solid MgSiO₃ from the Materials Project", "solid MgAl₃SiO₆(BO₃) from the Materials Project"]}, "unpaired_electrons": {"0": 1, "-1": 0}, "capture_of_a_carrier": {"charge_before": 0, "captures": "electron", "zero_phonon_line_eV": 5.31, "relaxation_energy_eV": 1.82, "mean_phonon_energy_meV": 83, "huang_rhys_factor": 22.1, "classical_barrier_to_nonradiative_capture_eV": 1.67, "emission_peak_if_radiative_eV": 3.49, "emission_width_at_300_K_eV": 0.95}}, "structure": {"cell": {"a": 11.449}, "sites": [["Mg", "24c", 0.125, 0, 0.25], ["Al", "16a", 0, 0, 0], ["Si", "24d", 0.375, 0, 0.25], ["O", "96h", 0.033, 0.5506, 0.3467]], "relaxed_in": "r²SCAN", "starting_structure": "a measured one from the Crystallography Open Database"}, "ground_state": {"method": "r²SCAN", "program": "our DFT code", "energy_above_hull_meV_per_atom": 17, "magnetic_order": "none"}, "notes_on_the_results": {"notes": ["Charges from +3 to −1 were calculated, in a supercell of 80 atoms whose images lie 9.9 Å apart. There, at one mean-value k-point, away from Γ, VASP relaxed 20 defect structures with PBEsol, and then, with r²SCAN, the best at each charge that the defect held. A relaxation stops, often at its first step in the second functional, once it is predicted to gain under 4 meV more in the first or 8 meV in the second, and that gain is counted. One that runs out of steps may have up to 50 meV left. The size correction (after Kumagai and Oba) uses a static permittivity of 13.1.", "Aligned by the mean electrostatic potential, HSE06's valence-band top lies 0.89 eV below r²SCAN's, and its conduction-band bottom 0.14 eV above r²SCAN's, whose gap is 6.03 eV with the supercell's settings. Unless it is said below, a deep level stays put while those edges move, so its depth changes by that edge's shift.", "It isn't clear whether one of its orbitals shifts with a band edge from r²SCAN to HSE06, which leaves its level (+2/+1) unsettled.", "At a charge of −1, it has 4 O at 1.51 Å, where Si had 4 O at 1.63 Å. At a charge of 0, with one unpaired electron and 86% of the atoms' spin on two O, it has 4 O at 1.48 to 1.52 Å, where Si had 4 O at 1.63 Å. At a charge of +1, with two unpaired electrons and 82% of the atoms' spin on four O, it has 4 O at 1.47 Å, where Si had 4 O at 1.63 Å. At a charge of +2, with one unpaired electron and 41% of the atoms' spin on two O, it has 4 O at 1.38 to 1.55 Å, where Si had 4 O at 1.63 Å, and lies 0.5 Å off the site, and two O have formed a bond of 1.47 Å.", "These energies put the crystal 17 meV per atom above its competing phases of other formulas, which is within the functional's error, so it is taken as level with them, which narrows the chemical potentials' range or fixes them.", "At a charge of 0 the defect can capture an electron from the conduction-band bottom, which frees 5.31 eV. The atoms then move, by 2.2 amu^½ Å in mass-weighted distance, and give 1.82 eV to phonons, so the emission peaks at 3.49 eV. Of that relaxation, 0.62 eV is the correction for the cell's size, mostly for the ions' polarisation beyond it. The motion and its forces are only those within the cell. By the forces that set off that motion, the phonons' mean energy is 83 meV, and so the Huang–Rhys factor is 22. That makes the band 0.91 eV wide at half its height in the cold, and 0.95 eV at 300 K. The two states' parabolas cross 1.7 eV up, which is the classical barrier to capture without light. Any error in HSE06's gap passes into these energies. Stiff modes rule the phonons' mean energy, so the Huang–Rhys factor is a lower bound. In our tests in GaN, this method's emission peaks were 0.15 to 0.9 eV too low.", "At a charge of +2 the last hole lies on the host, is repelled by the defect, and is bound by less than the valence-band top moves from r²SCAN to HSE06, so that charge isn't counted. At a charge of +1, but for the move of the valence-band top to HSE06's, holes are bound hardly more deeply than in the perfect crystal, if at all, and may lie on the host. So that charge isn't counted. Whether a charge more positive than 0 is stable isn't known, since that turns on an energy that this method can't give.", "These numbers aren't settled, and are only for information. With the Fermi level at the valence-band top, the formation energy came out at 0.68 eV at a charge of +2 and 1.29 eV at +1. Counted from the valence-band top, the runs put the level (+2/+1) at 0.61 eV and the level (+1/0) at 1.19 eV.", "O₂ is taken as no richer than at 1000 K and 1 bar, and all else is at 0 K. With the Fermi level less than 2.83 eV below the conduction-band bottom its energy is below zero, so it would form until it had pushed the Fermi level back."]}, "run_times": {"this_property": ["Our DFT code, r²SCAN single point (80 atoms, 3×3×3 k-mesh): 8 s on 16 vCPUs (AMD EPYC).", "Our DFT code, HSE06 single point (80 atoms, 2×2×2 k-mesh): 2.9 min on 16 vCPUs (AMD EPYC).", "Our DFT code, r²SCAN single point with band energies (80 atoms, 3×3×3 k-mesh, bands at 4 k-points): 12 s on 16 vCPUs (AMD EPYC).", "Our DFT code, r²SCAN DFPT Γ-point phonons, permittivity and Born charges with their ground state (80 atoms, 3×3×3 k-mesh, further k-points of its own for the field's response): 2.5 min on 16 vCPUs (AMD EPYC).", "pydefect, finite-size charge corrections, 24 runs: 2 to 3 s each on 4 vCPUs (AMD EPYC), summing to 51 s.", "Its runs, timed or not, include those on the perfect crystal, and any on an element, but not those behind its hull of competing phases."]}}